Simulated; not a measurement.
{"formula": "La2Pd4AgGa3", "space_group": "P-4m2", "property": "optical response and colour of a metal", "method": {"name": "r²SCAN", "program": "dft", "known_error": "In our tests on 21 metals, its reflectance near 633 nm missed the measured one by 4 percentage points in the median, but by 19 to 28 in copper, TiN and AuAl₂, and in an earlier test by 38 in VN."}, "notes": ["The spectrum is that of independent particles, without local fields or spin–orbit coupling. The free electrons' damping isn't calculated, but taken as 0.1 eV. The transitions between bands are smeared by 0.1 eV, and their lifetimes, which would smooth peaks and dips, are left out.", "A reflectance is a flat surface's at normal incidence, and the colour is that of its mirror reflection in daylight. They and ε are means over polarisations. The film is free-standing and has that mean ε, and the sunlight is AM1.5G. The sphere is far smaller than the wavelength, and a value for a range is a mean over photon energy.", "r²SCAN misplaces the f levels of La, so the transitions from or to them are unreliable.", "The lowest plasmon is taken as the first energy at which ε₁ rises through zero with an ε₂ under 2, or under 5 if that zero is sharp. The strongest peak of energy loss can lie far higher. Over 8 eV ε₁ often grazes zero, so the plasmon can be many eV wide, and another zero could have counted. Its energy hasn't been tested against measurement."], "values": {"unscreened_plasma_energy_of_free_electrons_eV": 4.52, "least_unscreened_plasma_energy_over_polarisations_eV": 3.59, "polarisation_of_plasmon_and_onset": "across c", "lowest_plasmon_eV": 10.76, "interband_onset_eV": null, "reflectance_percent": {"450 nm": 47, "550 nm": 51, "633 nm": 58, "650 nm": 60}, "permittivity_at_633_nm": {"ε1": -6.2, "ε2": 10}, "interband_ε2": {"0.5 eV": 101, "0.75 eV": 44, "1 eV": 33, "1.25 eV": 21, "1.5 eV": 15, "2 eV": 9.9, "3 eV": 7.9, "5 eV": 6.1}, "plasmonic_quality_−ε1/ε2_at_633_nm": 0.59, "colour_CIELAB": {"L*": 77, "a*": 2, "b*": 5, "C*": 6}, "sunlight_absorbed_by_an_opaque_piece_percent": 36, "daylight_through_a_10_nm_film_percent": 37, "width_of_hyperbolic_range_eV": 0.0, "absorption_of_a_small_sphere_in_water_um2_per_um3": {"400 to 700 nm": 26, "700 to 1350 nm": 5.4}, "mean_interband_ε2_from_800_to_2500_nm": 37}, "structure": {"cell": {"a": 4.292, "c": 10.811}, "sites": [["La", "2g", 0, 0.5, 0.2499], ["Pd", "1a", 0, 0, 0], ["Pd", "1b", 0.5, 0.5, 0], ["Pd", "2g", 0, 0.5, 0.6481], ["Ag", "1c", 0.5, 0.5, 0.5], ["Ga", "1d", 0, 0, 0.5], ["Ga", "2g", 0, 0.5, 0.8789]], "relaxed_in": "r²SCAN", "starting_structure": "a calculated one from the Alexandria database"}, "ground_state": {"method": "r²SCAN", "program": "dft", "energy_above_hull_meV_per_atom": 32, "magnetic_order": "none"}, "notes_on_the_results": {"notes": ["The free electrons' plasma energy is 4.52 eV (4.9 across c and 3.6 along c). The plasmon is given for light polarised across c, where the crystal conducts best. That polarisation's ε₁ first rises through zero at 6.14 eV, but with an ε₂ of 4.0 that is too damped to count as a plasmon. With such a loss a zero counts only if its width is under a fifth of its energy, and this one's width is 4.61 eV. The lowest zero that is sharp, or has little loss, is the plasmon at 10.76 eV.", "For light polarised across c, the ε₂ of the transitions between bands is already over 1 at 0.3 eV, the lowest energy that is looked at, so no onset is given. A clear window, in which it stays under 1 just above the plasmon, is looked for only where the plasmon lies under 5 eV.", "At 633 nm, depending on the polarisation, it reflects 58% across c and 60% along c, a contrast of 2 points.", "The absorption of a small sphere of it in water has no strong, clear peak between 0.5 and 5 eV, but rises to 80 μm² per μm³ by 5 eV. The sphere's plasmon needs ε₁ near −3.5 and a small ε₂.", "From 6.14 eV to 7.29 eV, ε₁ is negative for one polarisation and positive for another, and that is the widest of several such stretches. But to count as hyperbolic it has to be larger in size than ε₂ in both, and no such range is 0.05 eV wide. Within that stretch it comes nearest at 7.12 eV, where ε is 0.20 + 4.2i across c and −0.16 + 3.5i along c."]}, "run_times": {"this_property": ["r²SCAN single point with independent-particle optics (10 atoms, 294 k-points, 147-point k-mesh for the optics, 183 bands, k·p interpolation between the k-points): 2.3 min on 4 vCPUs (AMD EPYC)."]}}